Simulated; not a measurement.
{"formula": "La10In3Sn3", "space_group": "P-62m", "property": "electric field gradients and quadrupole couplings", "method": {"name": "r²SCAN", "program": "dft", "known_error": "In our tests on 74 crystals, none a known magnet or with a U, 83 quadrupole couplings lay typically 10% from the measured ones, but small ones can be far off, and in four salts with nearly degenerate d orbitals Fe's Mössbauer splittings were mostly 1.6 to 3 times too large."}, "notes": ["The gradients are for atoms at rest. Vzz is the tensor's principal value of largest size. A coupling is the size of eQVzz/h, for the isotope's tabulated quadrupole moment Q (Stone, IAEA, INDC(NDS)-0833, 2021). A site's number counts its element's sites in the structure's order.", "Spin–orbit coupling is left out, which can move the gradients at and beside In and Sn. In our tests it moved some heavy elements' by next to nothing, and Bi's in Bi₂Se₃ by over half.", "At La1, La2, La3 and Sn, a coarser mesh of k-points may change the gradient by up to a quarter, or by 0.04 × 10²¹ V/m² where it is small.", "The gradients are those of the magnetic state, whose order, uneven filling of the orbitals or slight distortion can give a site a gradient or an asymmetry that the structure's symmetry forbids. Where it makes a site's atoms differ, the largest is given. An NQR line leaves out the hyperfine field of that order, which would split it.", "The remaining notes are on the crystal's structure and ground state.", "r²SCAN can give a metal moments that are too large, or that the real one lacks, and can choose the wrong order."], "caution": "Some of these results are doubtful; see the notes after them.", "structure": {"cell": {"a": 9.653, "c": 6.919}, "sites": [["La", "3f", 0.2668, 0, 0], ["La", "3g", 0.7475, 0, 0.5], ["La", "4h", "1/3", "2/3", 0.2674], ["In", "3f", 0.6183, 0, 0], ["Sn", "3g", 0.3858, 0, 0.5]], "relaxed_in": "r²SCAN", "starting_structure": "a calculated one from the Alexandria database"}, "values": {"sites": {"La1": {"Vzz_1e21_V_per_m2": 7.45, "asymmetry": 0.98, "isotope": "139La", "quadrupole_coupling_size_MHz": 37.1, "highest_NQR_line_MHz": 7.13}, "La2": {"Vzz_1e21_V_per_m2": -10.4, "asymmetry": 0.39, "isotope": "139La", "quadrupole_coupling_size_MHz": 51.6, "highest_NQR_line_MHz": 10.9}, "La3": {"Vzz_1e21_V_per_m2": 11.4, "asymmetry": 0.0, "isotope": "139La", "quadrupole_coupling_size_MHz": 56.7, "highest_NQR_line_MHz": 12.2}, "In": {"Vzz_1e21_V_per_m2": 4.3, "asymmetry": 0.93, "Vzz_axis": "along c", "isotope": "115In", "quadrupole_coupling_size_MHz": 80.3, "highest_NQR_line_MHz": 12.4}, "Sn": {"Vzz_1e21_V_per_m2": -7.27, "asymmetry": 0.98}}}, "ground_state": {"method": "r²SCAN", "program": "dft", "energy_above_hull_meV_per_atom": 38, "magnetic_order": "ferromagnetic", "kind_of_order_is_decided_in_this_method": false}, "notes_on_the_results": {"notes": ["By Löwdin's projections, In's p orbital along the axis of Vzz holds 0.82 electrons, and the two across it 0.84 each on average. These counts move charge from anions to cations, so they compare only between sites with like neighbours, and to about 0.03 electron. In our tests an imbalance of under 0.2 electron followed the gradient poorly.", "Where the asymmetry is near 1, Vzz's sign and axis say little.", "The remaining notes are on the crystal's structure and ground state.", "The magnetic order is undecided, since the lowest states are too close to rank with confidence."]}, "run_times": {"this_property": ["r²SCAN single point with electric field gradients, 2 runs (16 atoms, spin-polarised): 56 s (175 k-points) and 2.9 min (441 k-points) on 16 vCPUs.", "r²SCAN single point (16 atoms, 200 k-points, spin-polarised): 91 s on 16 vCPUs (AMD EPYC).", "Together these used 86 vCPU-minutes."]}}